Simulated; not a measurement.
{"formula": "LuNbO4", "space_group": "C2/c", "property": "pair of antisites", "of": {"defect": "Lu and Nb on each other's sites", "charge": 0}, "method": {"name": "r²SCAN supercell, relaxed in a fixed cell", "program": "dft", "known_error": "It wasn't checked against measurement; in seven tests a larger cell changed it by up to 0.34 eV, and may change it by more where the two atoms aren't neighbours or leave their sites."}, "notes": ["Two nearby atoms of unlike elements, from among Lu and Nb, were exchanged in a supercell of 72 atoms that repeats every 10.0 Å, and all atoms were relaxed in the fixed cell.", "Only the neutral defect was calculated, though in a crystal with a gap a charged one may cost less.", "The remaining notes are on the crystal's structure and ground state.", "In a wide-gap oxide of Ti, V, Nb, Ta, Mo or W, the gap in r²SCAN is typically 0 to 15% below the measured edge of absorption, by our tests."], "structure": {"cell": {"a": 7.014, "b": 10.833, "c": 5.054, "beta": 132.17}, "sites": [["Lu", "4e", 0, 0.1282, 0.25], ["Nb", "4e", 0, 0.6097, 0.25], ["O", "8f", 0.1651, 0.2881, 0.6631], ["O", "8f", 0.2499, 0.0324, 0.793]], "relaxed_in": "r²SCAN", "starting_structure": "a calculated one from the Materials Project"}, "values": {"energy_to_exchange_two_nearby_atoms_eV": 2.25}, "ground_state": {"method": "r²SCAN", "program": "dft", "energy_above_hull_meV_per_atom": 0, "magnetic_order": "none"}, "notes_on_the_results": {"notes": ["The cheapest pair is Lu–Nb (3.51 Å), whose exchange takes 2.25 eV.", "The mean distance to the atoms that were nearest to each site goes from 2.32 to 2.16 Å with Nb on Lu's site (8 O, which end at 1.86 to 2.30 Å) and from 1.89 to 2.13 Å with Lu on Nb's site (4 O). The distances that shorten by 0.4 Å or more, to under 3.6 Å, are 1 Nb–O from 2.27 to 1.86 Å, 1 Nb–O from 2.95 to 2.51 Å, 1 O–O from 3.36 to 2.84 Å, 1 O–O from 3.63 to 3.22 Å and 1 O–O from 3.81 to 3.41 Å.", "The crystal's gap in r²SCAN is 4.09 eV, and the swap leaves 2.0 empty states in it, about 3.4 eV above the valence band, and 2.0 empty states in it, about 3.8 eV above the valence band. Further empty levels lie down to about 0.1 eV under the conduction band.", "A learned potential (PET-OMat) gave DFT its first guesses, and found no other low minimum by pushing the atoms around this pair, leaving aside any in which it goes back. Also relaxed: Lu–Nb (3.80 Å), 0.17 eV higher; Lu–Nb (3.75 Å), 0.27 eV higher; Lu–Nb (3.66 Å), 0.54 eV higher."]}, "run_times": {"this_property": ["The learned potential PET-OMat, relaxations of a supercell with an antisite pair (72 atoms, 4 defect positions): 84 s on 16 vCPUs (AMD EPYC).", "r²SCAN relaxation in a fixed cell, 5 runs (72 atoms, 9 k-points): from 34 s (5 steps) to 67 s (6 steps) on 16 vCPUs (AMD EPYC), summing to 3.8 min.", "r²SCAN single point, 9 runs (72 atoms): from 39 s to 77 s (both of those: 9 k-points, spin-polarised) on 16 vCPUs (AMD EPYC), summing to 7.3 min.", "r²SCAN single point, 2 runs (12 atoms): 9 s (54 k-points) and 24 s (144 k-points) on 4 vCPUs (AMD EPYC).", "Together these used 3.4 vCPU-hours.", "Its runs, timed or not, include those on the perfect crystal."]}}